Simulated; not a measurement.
{"formula": "Ba6Rh2PdAu", "space_group": "R3", "property": "Mössbauer parameters", "of": {"nucleus": "197Au"}, "method": {"name": "r²SCAN", "program": "dft", "known_error": "Those of linear gold(I) were 11 to 38% too small, and those of square-planar gold(III) up to 1.9 mm/s off, most of all where the measured one is near zero."}, "notes": ["Spin–orbit coupling is left out, which can move the gradients at and beside Au. In our tests it moved some heavy elements' by next to nothing, and Bi's in Bi₂Se₃ by over half.", "The line was fitted to shifts from −1.47 to +2.45 mm/s, so one outside that range may be further off."], "structure": {"cell": {"a": 7.878, "c": 21.724}, "sites": [["Ba", "9b", 0.005, 0.3602, 0], ["Ba", "9b", 0.0108, 0.6345, 0.5026], ["Rh", "3a", 0, 0, 0.242], ["Rh", "3a", 0, 0, 0.7406], ["Pd", "3a", 0, 0, 0.9321], ["Au", "3a", 0, 0, 0.4338]], "relaxed_in": "r²SCAN", "starting_structure": "a calculated one from the Alexandria database"}, "values": {"sites": {"Au": {"isomer_shift_mm_per_s": null, "quadrupole_splitting_mm_per_s": -1.27, "Vzz_1e21_V_per_m2": -12.0, "asymmetry": 0, "Vzz_axis": "along c"}}}, "ground_state": {"method": "r²SCAN", "program": "dft", "energy_above_hull_meV_per_atom": 61, "magnetic_order": "none", "kind_of_order_is_decided_in_this_method": false}, "notes_on_the_results": {"notes": ["The parameters are for atoms at rest. Velocities are for the γ ray of 77.3 keV. The splitting has the sign of eQVzz, for the ground level's tabulated quadrupole moment Q of +547 mb (Stone, IAEA, INDC(NDS)-0833, 2021).", "At Au the isomer shift comes out as +8.65 mm/s.", "By Löwdin's projections in the DFT code, Au's d orbitals hold 9.73 electrons, and dxy + dx²−y² − (dxz + dyz)/2 − dz² is 0.00, with z along the axis of Vzz. These counts move charge from anions to cations, so they compare only between sites with like neighbours, and to about 0.03 electron. A positive imbalance makes Vzz more positive, but uneven p orbitals, which aren't counted, often outweigh it.", "The isomer shift is against a source in Pt, from the density at the nucleus by a straight line that is fitted to the measured shifts of 12 sites. It misses those by nearly a fifth of their range, so the shift isn't given as a value."]}, "run_times": {"this_property": ["r²SCAN single point with electric field gradients (10 atoms, 11×11×11 k-mesh): 94 s on 16 vCPUs (Intel Xeon).", "r²SCAN single point with electric field gradients on a coarser k-mesh as a check (10 atoms, 448 k-points): 3.2 min on 4 vCPUs (Intel Xeon).", "r²SCAN single point (10 atoms, 245 k-points): 21 s on 16 vCPUs (AMD EPYC).", "Together these used 43 vCPU-minutes."]}}